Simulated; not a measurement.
{"formula": "CaLaPt2P2", "space_group": "P-3m1", "property": "orbital make-up of the electronic states", "method": {"name": "r²SCAN, with Löwdin's projections of the states", "program": "our DFT code", "known_error": "In our tests on 61 crystals, our DFT code and VASP agreed within 0.05 eV on a centre and 1 point on a share nine times in ten, but another choice of orbitals often changes a share by 10 to 60% of itself, and typically moves a centre by 0.1 eV, or by 0.3 for an early metal's d and 0.7 for a metal's p."}, "notes": ["Our DFT code projects the states on free atoms' orbitals, made orthogonal by Löwdin's method, and our own script averages over energy, so counts and shares are approximate.", "A shell's centre is the mean energy of the middle 80% of its filled states, over all its element's atoms, and its marks are the means around their 10% and 90% points. Its count includes its share of the bonds, so a formally empty shell has one too.", "Energies are from the Fermi level, and states are counted down to −12 eV, or −17 for La 5d and P 3p. A shell may have gaps between its marks, so its centre is a mean and needn't be a level. Weight in a distant band can pull a mark far out, and the centre too.", "Densities of states are of both spins, and are converged to about 5%, except beside narrow peaks and in dips. Those at the Fermi level are averaged over about 0.1 eV, so beside a steep edge they take in its tail.", "The rest of the states lies in shells that aren't named, such as most elements' outer s, or in no orbital, as between the atoms. Most metals' empty p shells aren't projected on, so their neighbours' counts and shares take in part of that weight.", "The empty d shell of Ca is projected on for the shares, and not for the counts.", "The d shells of Ca and La are wide enough to take in part of the neighbours' states, so their weight in the filled states and at the Fermi level can be too high.", "The f shell of La is empty in the free atom, so its count is mixed in from other states, and its weight in the filled states and at the Fermi level depends much on the projection.", "These states are calculated without spin–orbit coupling, which would split Pt 5d."], "values": {"filled_shells": {"La 5d": {"electrons_per_atom": 2.0, "centre_eV": -3.2, "lower_mark_eV": null, "upper_mark_eV": -0.6}, "La 4f": {"electrons_per_atom": 0.2, "centre_eV": -2.09, "lower_mark_eV": -5.4, "upper_mark_eV": -0.4}, "Pt 5d": {"electrons_per_atom": 9.1, "centre_eV": -3.6, "lower_mark_eV": -5.6, "upper_mark_eV": -1.4}, "P 3p": {"electrons_per_atom": 4.0, "centre_eV": -3.62, "lower_mark_eV": -6.1, "upper_mark_eV": -0.7}}, "states_at_the_fermi_level_per_eV_per_atom": 0.19, "mean_states_per_eV_per_atom_in_ranges_from_the_fermi_level": {"−1.5 to 0 eV": 0.58, "−0.3 to 0 eV": 0.22, "0 to 0.3 eV": 0.19, "0 to 1.5 eV": 0.32}, "shares_at_the_fermi_level_percent": {"P 3p": 34, "Pt 5d": 29, "La 5d": 13, "Ca 3d": 8, "La 4f": 4, "the rest": 13}, "states_at_the_fermi_level_per_eV_per_atom_of_its_element": {"Ca 3d": 0.09, "La 5d": 0.15, "La 4f": 0.04, "Pt 5d": 0.16, "P 3p": 0.19}}, "structure": {"cell": {"a": 4.139, "c": 8.295}, "sites": [["Ca", "1a", 0, 0, 0], ["La", "1b", 0, 0, 0.5], ["Pt", "2d", "1/3", "2/3", 0.2435], ["P", "2d", "1/3", "2/3", 0.75]], "relaxed_in": "r²SCAN", "starting_structure": "a calculated one, made by putting other elements into a structure from the Materials Project or the Crystallography Open Database and relaxing it with the learned potential PET-OMat"}, "ground_state": {"method": "r²SCAN", "program": "our DFT code", "energy_above_hull_meV_per_atom": 7, "magnetic_order": "none"}, "notes_on_the_results": {"notes": ["Part of La 5d lies far down, among the s bands, which pull its lower mark down to −8.8 eV, so that isn't given as a value.", "Within 1.5 eV of the Fermi level the density of states, per eV and atom and averaged over about 0.1 eV, is highest (0.98) at −0.65 eV. It stays above half of that from −1.93 to −0.38 eV, which reaches beyond those 1.5 eV. Within 1.5 eV of the Fermi level it is lowest (0.18) at +0.10 eV."]}, "run_times": {"this_property": ["Our DFT code, r²SCAN single point with density of states, 2 runs (6 atoms, 500 k-points, 2,592-point k-mesh for the density of states): 10 to 14 s each on 16 vCPUs (AMD EPYC).", "Of these, the runs added for the analysis of the shells (methods run: r²SCAN) used 3.7 vCPU-minutes.", "Of these, the runs added for the analysis of the Fermi level (methods run: r²SCAN) used 2.7 vCPU-minutes.", "A calculation may also rest on runs that weren't added for it."]}}